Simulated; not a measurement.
{"formula": "Ga4SnSe7", "space_group": "Pc", "property": "an insulator's quasiparticle gap, with spin–orbit coupling", "method": {"name": "G₀W₀ with spin–orbit coupling, starting from the crystal as relaxed in r²SCAN+rVV10", "program": "dft", "run_in": "G₀W₀ with spin–orbit coupling", "as_run": ["G₀W₀ from r²SCAN, by the DFT code, on the structure that r²SCAN+rVV10 relaxed in the DFT code, with the screening's full dependence on frequency and without phonons. Each band edge is then moved as spin–orbit coupling moves it in r²SCAN."], "by_quantity": ["band gap, least direct gap: G₀W₀ from r²SCAN, plus r²SCAN's shift by spin–orbit coupling"], "in_general": "One step of many-body perturbation theory corrects the band edges, usually r²SCAN's. With elements beyond Ni, each then moves as spin–orbit coupling moves it in r²SCAN. Excitons and phonons are left out. On 23 heavy-atom crystals it missed measured gaps by 0.2 eV on average and 0.9 at worst, mostly too wide. Beyond those, CsF's was 0.8 too narrow. Copper's filled d levels make gaps about 1 eV too narrow, probably partly because our basis is incomplete. The DFT code calculates the quasiparticle levels, and r²SCAN's with and without the coupling. Our own scripts extrapolate the first in plane waves and k-points, interpolate them onto the crystal's denser bands, and add the coupling's effect.", "caveats": ["No parameter was fitted to measurement, but r²SCAN is G₀W₀'s usual start here because it came nearest to measured gaps in tests, which may have included this crystal."]}, "notes": ["G₀W₀ from r²SCAN, by the DFT code, on the structure that r²SCAN+rVV10 relaxed in the DFT code, with the screening's full dependence on frequency and without phonons. Each band edge is then moved as spin–orbit coupling moves it in r²SCAN."], "caution": "Some of these results are doubtful; see the notes after them.", "values": {"band_gap_by_G₀W₀_plus_r²SCAN's_shift_by_spin–orbit_coupling_in_eV": 2.99, "least_direct_gap_by_G₀W₀_plus_r²SCAN's_shift_by_spin–orbit_coupling_in_eV": 3.01, "excess_of_the_least_direct_gap_over_the_band_gap_by_G₀W₀_plus_r²SCAN's_shift_by_spin–orbit_coupling_in_eV": 0.02}, "structure": {"cell": {"a": 7.592, "b": 6.676, "c": 13.044, "beta": 106.78}, "sites": [["Ga", "2a", 0, 0.0614, 0], ["Ga", "2a", 0.2489, 0.4238, 0.5076], ["Ga", "2a", 0.3726, 0.2476, 0.2429], ["Ga", "2a", 0.5031, 0.073, 0.0028], ["Sn", "2a", 0.847, 0.3685, 0.1936], ["Se", "2a", 0.0909, 0.0583, 0.194], ["Se", "2a", 0.2115, 0.2444, 0.9232], ["Se", "2a", 0.3727, 0.413, 0.695], ["Se", "2a", 0.487, 0.2683, 0.4393], ["Se", "2a", 0.6096, 0.0537, 0.1965], ["Se", "2a", 0.7293, 0.2676, 0.9535], ["Se", "2a", 0.9539, 0.2745, 0.4344]], "relaxed_in": "r²SCAN+rVV10", "starting_structure": "a measured one from the Crystallography Open Database"}, "notes_on_the_results": {"notes": ["Band gap in G₀W₀, with spin–orbit coupling: 2.99 eV, indirect, from the zone-boundary point k = (0.5, 0, 0) to Γ. The least direct gap is 3.01 eV, at Γ. Other k-points, in another valley or along a flat band, lie so near an edge in energy that whether the gap is direct is too close to tell. Taken at face value, the valence band is 0.02 eV lower at Γ than at the zone-boundary point k = (0.5, 0, 0). Here k is in the reciprocal axes of the conventional cell. Without the coupling the band gap is 3.00 eV. The steps and the error that follow are of that gap.", "In r²SCAN without rVV10, G₀W₀'s two edge states lie 2.16 eV apart. With bare exact exchange in place of r²SCAN's exchange and correlation they would lie 7.9 eV apart, so screening takes back 4.9 eV. The quasiparticles' weights Z are 0.77 at the top and 0.80 at the bottom.", "Convergence: 12 k-points, with the screening and the empty bands cut off at 100 eV, give an unconverged 3.00 eV. Extrapolating the mesh, from 4 and 12 points, changes that by +0.01 eV. Extrapolating the basis, by runs with harder PAW files and cutoffs of up to 260 eV on a coarser mesh, and by a remainder that is fitted to higher cutoffs in small cells, changes it by −0.02 eV. An edge lies between the mesh's points, where the correction is interpolated. The numerical error is about ±0.06 eV, mostly from the basis."], "on_the_method": {"caveats": ["An edge lies between the mesh's points, where the correction is interpolated. The numerical error is about ±0.06 eV, mostly from the basis."], "uncertainty_of_the_calculation": {"band gap": "0.06 eV"}}}, "run_times": {"this_calculation": ["G₀W₀@r²SCAN quasiparticle energies with their ground state, 2 runs (24 atoms): 43 s (4 k-points, 1,615 bands, 100 eV screening cutoff) and 50 s (2 k-points, 1,764 bands, 105 eV screening cutoff) on 16 vCPUs.", "G₀W₀@r²SCAN quasiparticle energies with their ground state, 3 runs (24 atoms): from 1.7 min (12 k-points, 1,615 bands, 100 eV screening cutoff) to 5.7 min (2 k-points, 6,243 bands, 260 eV screening cutoff) on 60 vCPUs, summing to 10 min.", "G₀W₀@r²SCAN quasiparticle energies with their ground state (24 atoms, 2 k-points, 1,615 bands, 100 eV screening cutoff): 38 s on 4 vCPUs (AMD EPYC).", "r²SCAN+rVV10 single point with band energies (24 atoms, 18 k-points, bands at 5 k-points): 11 s on 16 vCPUs (AMD EPYC).", "r²SCAN+rVV10 single point with band energies (24 atoms, 18 k-points, bands at 1 k-point): 52 s on 4 vCPUs (Intel Xeon).", "r²SCAN single point (24 atoms, 18 k-points): 22 s on 4 vCPUs (AMD EPYC).", "r²SCAN single point (24 atoms, 72 k-points): 27 s on 16 vCPUs (AMD EPYC).", "r²SCAN single point with band energies, 2 runs (24 atoms, 18 k-points): 24 s (bands at 21 k-points) and 36 s (bands at 68 k-points) on 16 vCPUs (AMD EPYC).", "r²SCAN single point with band energies (24 atoms, 18 k-points, bands at 1 k-point): 20 s on 4 vCPUs (AMD EPYC).", "r²SCAN+SOC single point with band energies (24 atoms, 18 k-points, with a search for the band edges over many further k-points): 60 s on 16 vCPUs (AMD EPYC).", "Together these used 11 vCPU-hours."]}}